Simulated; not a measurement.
{"formula": "Nb2GaC", "space_group": "P6_3/mmc", "property": "surface energy and work function", "of": {"face": "(0 0 0 1)", "terminations": ["Nb, with C at 1.22 Å beneath it as cut", "Ga, with Nb at 2.17 Å beneath it as cut"]}, "method": {"name": "r²SCAN on a slab", "program": "dft", "known_error": "In our r²SCAN tests, work functions were 0.2 eV too low on average and up to 0.7 (37 faces of 16 crystals), and five elements' mean surface energies within 21% of measurement; compounds' are untested."}, "notes": ["The surface stress is rough: in our test on one face of a metal, it went from 0.8 to 1.9 N/m with the mesh and the thickness.", "The cut breaks 35.2 Nb–Ga (2.83 Å) bonds per nm², for the two new faces together.", "The slab's two sides differ, so its energy and stress are their means, and any pair of numbers is in the order of the terminations.", "The slab is bare and stoichiometric. A learned potential (PET-OMat) chose its cut and starting positions, from which r²SCAN relaxed it, with its middle held. A reconstruction may have been missed, and no other thickness was tried."], "values": {"mean_surface_energy_J_per_m2": 2.4, "work_function_eV": [4.67, 4.29], "mean_tensile_surface_stress_averaged_over_directions_N_per_m": 1.1, "outer_atoms_move_out_from_slab_middle_A": [{"Nb": -0.04}, {"Ga": 0.01}]}, "structure": {"cell": {"a": 3.139, "c": 13.551}, "sites": [["Nb", "4f", "1/3", "2/3", 0.59], ["Ga", "2c", "1/3", "2/3", 0.25], ["C", "2a", 0, 0, 0]], "relaxed_in": "r²SCAN", "starting_structure": "a calculated one from the Materials Project", "slab": {"atoms": 8, "thickness_A": 13.6, "surface_cell": {"a": 3.14, "b": 3.14, "gamma": 120.0}}}, "ground_state": {"method": "r²SCAN", "program": "dft", "energy_above_hull_meV_per_atom": 0, "magnetic_order": "none"}, "run_times": {"this_property": ["The learned potential PET-OMat, first guess at the structure, which DFT may not use (8 atoms): 9 s on 4 vCPUs (AMD EPYC).", "The learned potential PET-OMat, screening and relaxations of candidate slabs, 3 runs (at most 112 atoms): from 59 s (1 face) to 3.6 min (13 faces) on 16 vCPUs (AMD EPYC), summing to 5.7 min.", "r²SCAN relaxation in a fixed cell (8 atoms, 144 k-points, cell with vacuum, 4 steps): 38 s on 4 vCPUs (Intel Xeon).", "r²SCAN relaxation in a fixed cell, 4 runs (cell with vacuum): from 3.6 min (32 atoms, 36 k-points, 5 steps) to 20 min (64 atoms, 18 k-points, 7 steps) on 16 vCPUs, summing to 42 min.", "r²SCAN single point, 4 runs (8 atoms): from 12 s (1,620 k-points) to 1.7 min (1,800 k-points) on 4 vCPUs (Intel Xeon), summing to 3.4 min.", "r²SCAN single point, 6 runs: from 35 s (16 atoms, 864 k-points) to 3.4 min (64 atoms, 36 k-points, cell with vacuum) on 16 vCPUs (AMD EPYC), summing to 9.3 min.", "Together these used 16 vCPU-hours.", "These runs were for 5 cuts of its faces together."]}}